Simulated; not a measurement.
{"formula": "Ta2Si", "space_group": "I4/mcm", "property": "shifts of the vibrations at Γ with pressure", "method": {"name": "harmonic modes at Γ, from force constants by perturbation theory in r²SCAN, in cells with 2% less and more volume, with the shape and atoms relaxed", "program": "The DFT code, with our own scripts for the modes and their slopes", "known_error": "In our only test on a metal, Sb, the slope was nearly twice the measured one, while in 14 insulators without moments, half of 62 measured slopes, all under 10 cm⁻¹ per GPa, were met within 0.4."}, "notes": ["A Grüneisen parameter is −d ln ν/d ln V, and a slope is that times the frequency over the bulk modulus, both at zero pressure and 0 K.", "In our tests, two codes' Grüneisen parameters differed by up to 0.15 for lines above 170 cm⁻¹, and mostly by up to 0.4 for those from 90 to 150, and none under 90 was compared. For a line near 90 cm⁻¹ that pressure softens fast, they were −5.9 and −4.4.", "The k-points can move a metal's low modes far: in our tests a denser mesh raised one by half in one metal, and made a large imaginary one real in another.", "The values leave out spin–orbit coupling."], "caution": "Some of these results are doubtful; see the notes after them.", "structure": {"cell": {"a": 6.169, "c": 5.048}, "sites": [["Ta", "8h", 0.1636, 0.6636, 0], ["Si", "4a", 0, 0, 0.25]], "relaxed_in": "r²SCAN", "starting_structure": "a calculated one from the Materials Project"}, "values": {"highest_mode_slope_cm-1_per_GPa": 3.4, "highest_mode_gruneisen_parameter": 1.76, "least_gruneisen_parameter_of_modes_from_50_cm-1": 1.3, "modes": [{"frequency_cm-1": 108, "symmetry": "A2g", "allowed_in": "neither Raman nor infrared", "gruneisen_parameter": 2.2, "slope_cm-1_per_GPa": 1.1, "kinetic_energy_and_motion": "Ta 95%"}, {"frequency_cm-1": 118, "symmetry": "Eu", "allowed_in": "infrared", "gruneisen_parameter": 1.8, "slope_cm-1_per_GPa": 0.9, "kinetic_energy_and_motion": "Ta 97%"}, {"frequency_cm-1": 119, "symmetry": "Eg", "allowed_in": "Raman", "gruneisen_parameter": 1.3, "slope_cm-1_per_GPa": 0.7, "kinetic_energy_and_motion": "Ta 95%"}, {"frequency_cm-1": 163, "symmetry": "B1u", "allowed_in": "neither Raman nor infrared", "gruneisen_parameter": 1.6, "slope_cm-1_per_GPa": 1.1, "kinetic_energy_and_motion": "Ta 100%"}, {"frequency_cm-1": 164, "symmetry": "B1g", "allowed_in": "Raman", "gruneisen_parameter": 1.4, "slope_cm-1_per_GPa": 1.0, "kinetic_energy_and_motion": "Ta 100%"}, {"frequency_cm-1": 170, "symmetry": "B2g", "allowed_in": "Raman", "gruneisen_parameter": 1.96, "slope_cm-1_per_GPa": 1.4, "kinetic_energy_and_motion": "Ta 100%"}, {"frequency_cm-1": 174, "symmetry": "A1g", "allowed_in": "Raman", "gruneisen_parameter": 1.8, "slope_cm-1_per_GPa": 1.4, "kinetic_energy_and_motion": "Ta 100%"}, {"frequency_cm-1": 314, "symmetry": "A2u", "allowed_in": "infrared", "gruneisen_parameter": 1.45, "slope_cm-1_per_GPa": 2.0, "kinetic_energy_and_motion": "Si 93%; stretches Ta–Si"}, {"frequency_cm-1": 408, "symmetry": "Eg", "allowed_in": "Raman", "gruneisen_parameter": 1.39, "slope_cm-1_per_GPa": 2.5, "kinetic_energy_and_motion": "Si 95%; stretches Ta–Si"}, {"frequency_cm-1": 425, "symmetry": "Eu", "allowed_in": "infrared", "gruneisen_parameter": 1.46, "slope_cm-1_per_GPa": 2.7, "kinetic_energy_and_motion": "Si 90%; stretches Ta–Si"}, {"frequency_cm-1": 435, "symmetry": "A2g", "allowed_in": "neither Raman nor infrared", "gruneisen_parameter": 1.76, "slope_cm-1_per_GPa": 3.4, "kinetic_energy_and_motion": "Si 95%; stretches Si–Si and Ta–Si"}], "bulk_modulus_GPa": 229, "percent_change_of_axes_for_1_percent_of_volume": {"a": 0.33, "c": 0.35}}, "ground_state": {"method": "r²SCAN", "program": "dft", "energy_above_hull_meV_per_atom": 0, "magnetic_order": "none"}, "notes_on_the_results": {"notes": ["If it's really a metal, free electrons largely hide the infrared lines.", "A separate calculation of its harmonic spectrum, by frozen waves, found no imaginary mode at its own wavevectors.", "The remaining notes are on the crystal's structure and ground state.", "Spin–orbit coupling takes the ground state's density of states at the Fermi level from 0.47 to 0.37 per eV per atom."]}, "run_times": {"this_property": ["r²SCAN relaxation in a fixed cell, 7 runs (6 atoms, 10×10×10 k-mesh): from 3 s (1 step) to 19 s (3 steps) on 16 vCPUs, summing to 56 s.", "r²SCAN DFPT Γ-point phonons with their ground state, 3 runs (6 atoms, 10×10×10 k-mesh): 76 to 92 s each on 16 vCPUs (AMD EPYC), summing to 4.3 min.", "Together these used 84 vCPU-minutes."]}}